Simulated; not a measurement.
{"formula": "Cd3Te2S", "space_group": "P3m1", "property": "second-order optical susceptibility", "method": {"name": "r²SCAN perturbation theory to third order, for the electrons at low frequency with the ions held, on the structure from r²SCAN+rVV10", "program": "The DFT code, with our own scripts for the figures over directions", "known_error": "The error of these figures isn't known, since our tests against measurement counted no such run."}, "notes": ["The response has local fields but no excitons, and keeps r²SCAN's own gap, which is about 0.6 eV on its k-mesh, though a mesh can miss the band edges.", "If spin–orbit coupling, which this response leaves out, makes the real gap narrower than r²SCAN's is without it, the electrons' response is probably larger, and if it closes or inverts the gap these values don't hold.", "The remaining notes are on the crystal's structure and ground state.", "The ground state's two gaps alone don't show whether spin–orbit coupling has inverted the bands.", "Without spin–orbit coupling, a narrow gap in r²SCAN+rVV10 of a compound of Sb, Te, Hg or Tl can be too wide as well as too narrow.", "With spin–orbit coupling a gap in r²SCAN+rVV10 is usually too narrow, unless the bands are inverted, so it needn't be nearer the real one than the gap without."], "caution": "Some of these results are doubtful; see the notes after them.", "values": {"powder_d_pm_per_V": null, "largest_d_with_pump_and_harmonic_polarised_alike_pm_per_V": null}, "structure": {"cell": {"a": 4.448, "c": 10.931}, "sites": [["Cd", "1a", 0, 0, 0], ["Cd", "1b", "1/3", "2/3", 0.356], ["Cd", "1c", "2/3", "1/3", 0.6456], ["Te", "1a", 0, 0, 0.7436], ["Te", "1b", "1/3", "2/3", 0.0978], ["S", "1c", "2/3", "1/3", 0.4141]], "relaxed_in": "r²SCAN+rVV10", "starting_structure": "a calculated one from the Alexandria database"}, "ground_state": {"method": "r²SCAN+rVV10", "program": "dft", "energy_above_hull_meV_per_atom": 45, "magnetic_order": "none"}, "notes_on_the_results": {"notes": ["This run failed a check, so its figures are only in these notes, as calculated, and aren't given as values. In r²SCAN+rVV10 the least direct gap is only 0.55 eV, under our limit of 0.7 eV, below which a response of third order depends strongly on the gap, and may not be converged.", "d = χ⁽²⁾/2 in pm/V, with x along a and z along c: d₃₃ = −79.7, d₂₂ = +28.6, d₃₁ = −0.49, and symmetry gives the rest.", "Kurtz and Perry's root mean square over orientations, as for a powder, is 39.4 pm/V. With the pump and its harmonic polarised alike, d reaches 79.7 pm/V, along c.", "The electrons' refractive index at low frequency is 2.678 for light polarised across c and 2.659 along it. Miller's ratio, the powder's d over the cube of the mean susceptibility of 6.14, is 0.170 pm/V. The run bounds its own numerical error at 0.03 pm/V in an entry of d."]}, "run_times": {"this_property": ["r²SCAN DFPT Raman tensors and χ⁽²⁾ with their ground state (6 atoms, 75 k-points, 980-point k-mesh for the density and further k-points of its own for the field's response): 7.5 min on 16 vCPUs (AMD EPYC)."]}}